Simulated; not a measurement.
{"formula": "CaRhAs2", "space_group": "I4/mmm", "property": "relaxed structure and formation energy", "method": {"name": "r²SCAN", "program": "dft", "known_error": "On compounds other than oxides and halides in our tests, it missed measured formation enthalpies by 0.06 eV per atom and volumes by 1.6% on average. Its competing phases and elements may have used any of our builds. Put on one zero, their energies agreed within 0.13 meV per atom in nine of ten, but about one magnetic run in fifty ended in another state."}, "notes": ["A learned potential took the relaxation's first steps, and DFT finished it. No distortion of lower symmetry was looked for, except any that an order of spins or orbitals brings, so the crystal may be unstable against one.", "The hull is built from a list of measured and predicted phases of these elements, in the same method. Most of those were relaxed by a learned potential and then loosely by DFT, which in a few left the potential's cell as it was.", "In our tests the cohesive energies of 22 transition metals missed by 0.4 eV per atom on average, and a compound carries its elements' errors in proportion.", "The states at the Fermi level are averaged over about 0.1 eV.", "A label such as As1 counts that element's sites, in the structure's order.", "The formation energy is relative to fcc Ca, fcc Rh and black As (not its usual form)."], "structure": {"cell": {"a": 4.008, "c": 19.992}, "sites": [["Ca", "4e", 0, 0, 0.1112], ["Rh", "4d", 0, 0.5, 0.25], ["As", "4c", 0, 0.5, 0], ["As", "4e", 0, 0, 0.3205]], "relaxed_in": "r²SCAN", "before_relaxation": {"source": "a calculated one from the Alexandria database", "space_group": "I4/mmm", "cell": {"a": 4.053, "c": 19.81}, "sites": [["Ca", "4e", 0, 0, 0.1113], ["Rh", "4d", 0, 0.5, 0.25], ["As", "4c", 0, 0.5, 0], ["As", "4e", 0, 0, 0.3222]]}}, "values": {"formation_energy_eV_per_atom": -0.869, "energy_above_hull_meV_per_atom": 70, "cohesive_energy_eV_per_atom": 4.18, "band_gap_eV": 0.0, "states_at_fermi_level_per_eV_per_atom": 0.45, "unenhanced_sommerfeld_coefficient_mJ_per_K2_per_mol_of_atoms": 1.06, "density_g_per_cm3": 6.06, "volume_Å3_per_atom": 20.07, "magnetic_order": "none", "dimensions_of_bonding": 3, "is_polar": false, "nearest_neighbours_Å": {"Rh–As": 2.45, "As–As": 2.83, "Ca–As": 2.99}, "neighbours": {"Ca": "8 As (4 at 2.99 and 4 at 3.15 Å)", "Rh": "4 As at 2.45 Å and 4 Rh at 2.83 Å [RhAs₄ tetrahedron]", "As1": "4 As at 2.83 Å and 4 Ca at 2.99 Å", "As2": "4 Rh at 2.45 Å and 4 Ca at 3.15 Å"}, "shortest_distances_of_other_pairs_Å": {"Ca–Rh": 3.42}, "lowest_mixture_of_other_formulas": [{"formula": "CaAs", "space_group": "P-62m", "share_of_atoms": 0.419, "formation_energy_eV_per_atom": -1.288, "structure_is_from": "the Materials Project"}, {"formula": "RhAs2", "space_group": "P2_1/c", "share_of_atoms": 0.29, "formation_energy_eV_per_atom": -0.568, "structure_is_from": "the Materials Project"}, {"formula": "Ca5Rh19As12", "space_group": "P-62m", "share_of_atoms": 0.29, "formation_energy_eV_per_atom": -0.804, "structure_is_by_analogy": true}], "energy_above_that_mixture_meV_per_atom": 70}, "notes_on_the_results": {"notes": ["Through its 8 As, Ca shares faces with 5 Ca, edges with 4 Rh, and corners with 8 Ca and 8 Rh. Through its 4 As, Rh shares edges with 4 Ca and 4 Rh, and corners with 8 Ca and 4 Rh (Rh–As–Rh 110°).", "Another structure of this formula, one from Alexandria in space group Pnma, lies 17 meV per atom below the crystal. That structure has a formation energy of −0.886 eV per atom and 20.3 Å³ per atom, and is listed with 16 atoms in its primitive cell. On its own mesh of k-points, that structure's gap is zero in r²SCAN.", "No lower state came from starting with parallel or opposed spins."]}, "run_times": {"relaxation_and_ground_state": ["The learned potential PET-MAD, first guess at the structure, which DFT may not use (8 atoms): 11 s on 4 vCPUs (Intel Xeon).", "r²SCAN single point, 8 runs: from 9 s (8 atoms, 243 k-points, light settings) to 43 s (16 atoms, 100 k-points, spin-polarised, light settings) on 4 vCPUs (Intel Xeon), summing to 2.7 min.", "r²SCAN single point, 2 runs (16 atoms, 100 k-points, spin-polarised, light settings): 9 to 15 s each on 16 vCPUs.", "r²SCAN relaxation (8 atoms, 256 k-points, 5 steps): 29 s on 4 vCPUs (Intel Xeon).", "r²SCAN relaxation (8 atoms, 576 k-points, 5 steps): 9 s on 16 vCPUs (AMD EPYC).", "r²SCAN single point with band energies (8 atoms, 288 k-points, bands at 157 k-points): 9 s on 16 vCPUs (Intel Xeon).", "Together these used 25 vCPU-minutes."]}}